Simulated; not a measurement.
{"formula": "Th2Se5", "space_group": "Pbcn", "property": "an insulator's optical gap, which is its quasiparticle gap less the exciton's binding", "method": {"name": "G₀W₀ with the Wannier–Mott model, starting from the crystal as relaxed in r²SCAN", "program": "dft", "as_run": ["Optical gap by G₀W₀, with the Wannier–Mott model in place of the Bethe–Salpeter equation, in the DFT code, from r²SCAN's states on its structure from r²SCAN. Spin–orbit coupling, phonons and the ions' screening are left out. G₀W₀'s gap includes the effect of the self-energy's off-diagonal terms."], "by_quantity": ["optical gap: G₀W₀ and the Wannier–Mott model, for the lowest exciton, which may be dark or indirect; with the binding by the Wannier–Mott model"], "in_general": "The lowest singlet exciton's binding energy is taken off G₀W₀'s gap from r²SCAN. Spin–orbit coupling, phonons and the ions' screening are left out. The result missed 45 measured optical gaps above 3 eV by 0.4 eV on average, against HSE06's 0.8. It averaged 0.3 eV too low above 5 eV. Those tests extrapolated the basis, where this calculation takes the DFT code's correction for it, and their errors needn't hold where compact d or f levels form a band edge. None of these tests had the self-energy's off-diagonal terms. The DFT code calculates the quasiparticle levels and solves the equation. Our own scripts extrapolate both in k-points, apply the DFT code's correction for the incomplete basis and the effect of its off-diagonal terms, subtract the binding from the gap, and use the Wannier–Mott formula for an exciton that is too wide.", "caveats": ["No parameter was fitted to measurement, but r²SCAN is G₀W₀'s usual start here because it came nearest to measured gaps in tests, which may have included this crystal."]}, "caution": "Some of these results are doubtful; see the notes after them.", "values": {"optical_gap_by_G₀W₀_and_the_Wannier–Mott_model_in_eV": "1.45 (with the binding by the Wannier–Mott model)", "energy_of_the_lowest_direct_exciton_by_G₀W₀_and_the_Wannier–Mott_model_in_eV": 1.46, "excess_of_the_least_direct_gap_over_the_band_gap_by_G₀W₀_before_the_exciton_in_eV": 0.02, "binding_energy_of_the_exciton_that_the_optical_gap_counts_in_eV": null, "band_gap_by_G₀W₀_before_the_exciton_in_eV": 1.46, "is_found_to_have_a_dark_or_weak_lowest_exciton_with_no_bright_line_within_0.4_eV_(counted_as_no_if_its_brightness_isn't_calculated)": false}, "structure": {"cell": {"a": 8.029, "b": 10.722, "c": 8.041}, "sites": [["Th", "8d", 0.262, 0.1471, -0.0129], ["Se", "4c", 0, 0.7496, 0.25], ["Se", "8d", 0.11, 0.1021, 0.3596], ["Se", "8d", 0.1325, 0.3927, 0.1162]], "relaxed_in": "r²SCAN", "starting_structure": "a measured one from the Crystallography Open Database"}, "notes_on_the_results": {"notes": ["Optical gap by G₀W₀, with the Wannier–Mott model in place of the Bethe–Salpeter equation, in the DFT code, from r²SCAN's states on its structure from r²SCAN. Spin–orbit coupling, phonons and the ions' screening are left out. G₀W₀'s gap includes the effect of the self-energy's off-diagonal terms.", "Band gap by G₀W₀: 1.46 eV, indirect, from the zone-boundary point k = (0.5, 0.5, 0) to the zone-boundary point k = (0.5, 0, 0). At their nearest, the two edges' k-points lie 0.29 Å⁻¹ apart. The least direct gap is 1.47 eV, at the zone-boundary point k = (0.5, 0, 0). Other k-points, in another valley or along a flat band, lie so near an edge in energy that whether the gap is direct is too close to tell. Taken at face value, the valence band is 0.02 eV lower at the zone-boundary point k = (0.5, 0, 0) than at the zone-boundary point k = (0.5, 0.5, 0). Here k is in the reciprocal axes of the conventional cell. The band gap includes −0.05 eV from the DFT code's correction for its incomplete basis, and −0.03 eV from the self-energy's off-diagonal terms, which let the bands mix. The exciton's binding energy is calculated without either.", "The bands' curvature at r²SCAN's least direct gap suggests an exciton too wide for the equation's k-meshes, so the equation wasn't tried. The Wannier–Mott model stands in, with r²SCAN's masses and an electronic permittivity of 18.39 by perturbation theory. These bands suit that model poorly, so the value is rough, and probably too small, as it takes a mean of masses that differ greatly with direction. The exciton's brightness isn't calculated.", "Optical gap: 1.45 eV, with a numerical error of about 0.26 eV. That error's share from the basis isn't measured for this crystal, but is taken as 40% of G₀W₀'s correction for it, and at least 0.25 eV. The binding energy is taken off the band gap, which lies a little under the least direct one.", "r²SCAN can mix the empty f levels of Th with the d levels, which the off-diagonal terms can undo. Any remark on the bands' order is for the states before they mix.", "The compact f levels of Th converge very slowly with the basis in GW, so where they form a band edge, the gap rests on the DFT code's correction for that basis, and may be off by a few tenths of an eV. Spin–orbit coupling changes r²SCAN's gap by under 0.02 eV, which isn't included.", "The self-energy's off-diagonal terms, which G₀W₀ usually leaves out, are included here. They change its band gap by −0.03 eV, and that figure may be off by an amount that isn't measured for this crystal. But for Th their effect is less sure, and may be overstated."], "on_the_method": {"caveats": ["The bands' curvature at r²SCAN's least direct gap suggests an exciton too wide for the equation's k-meshes, so the equation wasn't tried. The Wannier–Mott model stands in, with r²SCAN's masses and an electronic permittivity of 18.39 by perturbation theory. These bands suit that model poorly, so the value is rough, and probably too small, as it takes a mean of masses that differ greatly with direction.", "The compact f levels of Th converge very slowly with the basis in GW, so where they form a band edge, the gap rests on the DFT code's correction for that basis, and may be off by a few tenths of an eV.", "The self-energy's off-diagonal terms, which G₀W₀ usually leaves out, are included here. They change its band gap by −0.03 eV, and that figure may be off by an amount that isn't measured for this crystal. But for Th their effect is less sure, and may be overstated."], "uncertainty_of_the_calculation": {"optical gap": "0.26 eV"}}}, "run_times": {"this_calculation": ["G₀W₀@r²SCAN quasiparticle energies with their ground state, 2 runs (28 atoms, 1,780 bands, 100 eV screening cutoff): 78 s (4 k-points) and 2.1 min (8 k-points) on 16 vCPUs (AMD EPYC).", "G₀W₀@r²SCAN quasiparticle energies without the basis correction, with their ground state (28 atoms, 8 k-points, 1,780 bands, 100 eV screening cutoff): 2.5 min on 16 vCPUs (Intel Xeon).", "G₀W₀@r²SCAN quasiparticle energies with the basis correction, with their ground state (28 atoms, 8 k-points, 1,205 bands, 101 eV screening cutoff): 2.1 min on 16 vCPUs (Intel Xeon).", "G₀W₀@r²SCAN quasiparticle energies with the basis correction and off-diagonal terms, with their ground state (28 atoms, 8 k-points, 1,401 bands, 101 eV screening cutoff): 9.9 min on 16 vCPUs (Intel Xeon).", "r²SCAN single point with band energies, 2 runs (28 atoms, 3×3×3 k-mesh): 35 s (bands at 1 k-point) and 37 s (bands at 3 k-points) on 4 vCPUs (Intel Xeon).", "r²SCAN single point with band energies, 2 runs (28 atoms, 72 k-points): 22 s (bands at 1 k-point) and 50 s (bands at 53 k-points) on 16 vCPUs.", "r²SCAN DFPT permittivity and Born charges with their ground state (28 atoms, 72 k-points, 1,440-point k-mesh for the field's response in a reduced basis): 16 min on 32 vCPUs (AMD EPYC).", "r²SCAN+SOC single point with band energies (28 atoms, 3×3×3 k-mesh, with a search for the band edges over many further k-points): 4.6 min on 16 vCPUs (Intel Xeon).", "Together these used 15 vCPU-hours."]}}